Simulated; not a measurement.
{"formula": "CaPtF6", "space_group": "C2/m", "property": "relaxed structure and formation energy", "method": {"name": "r²SCAN", "program": "our DFT code", "known_error": "On oxides and halides in our tests, it missed measured formation enthalpies by 0.07 eV per atom and volumes by 1% on average. Its competing phases and elements may have used any of our builds. Put on one zero, their energies agreed within 0.13 meV per atom in nine of ten, but about one magnetic run in fifty ended in another state."}, "notes": ["The values with spin–orbit coupling rest on a further run, with no atom moved. All the others leave it out. In our tests on six compounds, our DFT code and VASP differed by 0.01 eV per atom on average in the coupling's effect on the formation energy.", "The hull is built from a list of measured and predicted phases of these elements, in the same method. Most of those were relaxed by a learned potential and then loosely by DFT, which in a few left the potential's cell as it was.", "In our tests the cohesive energies of 22 transition metals missed by 0.4 eV per atom on average, and a compound carries its elements' errors in proportion.", "A label such as F1 counts that element's sites, in the structure's order.", "The formation energy is relative to fcc Ca, fcc Pt and F₂ molecules.", "In our tests on compounds of Rh, Ir, Pd, Pt or Au with oxygen or a halogen, the gap in r²SCAN was typically 30 to 50% narrower than HSE06's, which may itself be too wide.", "With spin–orbit coupling a gap in r²SCAN is usually too narrow, so it needn't be nearer the real one than the gap without."], "caution": "Some of these results are doubtful; see the notes after them.", "structure": {"cell": {"a": 9.619, "b": 5.907, "c": 5.579, "beta": 124.6}, "sites": [["Ca", "2a", 0, 0, 0], ["Pt", "2d", 0, 0.5, 0.5], ["F", "4i", 0.2705, 0, 0.3973], ["F", "8j", 0.0618, 0.2679, 0.7894]], "relaxed_in": "r²SCAN", "before_relaxation": {"source": "a calculated one from the Alexandria database", "space_group": "C2/m", "cell": {"a": 7.672, "b": 6.257, "c": 5.319, "beta": 113.14}, "sites": [["Ca", "2a", 0, 0, 0], ["Pt", "2d", 0, 0.5, 0.5], ["F", "4i", 0.2316, 0, 0.4487], ["F", "8j", 0.0806, 0.2845, 0.7931]]}}, "values": {"formation_energy_eV_per_atom": -2.578, "energy_above_hull_meV_per_atom": 10, "cohesive_energy_eV_per_atom": 4.21, "band_gap_eV": 3.16, "gap_is_direct": false, "least_direct_gap_eV": 3.19, "density_g_per_cm3": 4.44, "volume_Å3_per_atom": 16.31, "magnetic_order": "none", "formation_energy_with_spin_orbit_eV_per_atom": -2.598, "band_gap_with_spin_orbit_eV": 2.96, "least_direct_gap_with_spin_orbit_eV": 2.96, "dimensions_of_bonding": 3, "is_polar": false, "nearest_neighbours_Å": {"Pt–F": 1.94, "Ca–F": 2.24}, "neighbours": {"Ca": "6 F (4 at 2.24 and 2 at 2.27 Å) [CaF₆ octahedron]", "Pt": "6 F at 1.94 Å [PtF₆ octahedron]", "F1": "1 Pt at 1.94 Å and 1 Ca at 2.27 Å", "F2": "1 Pt at 1.94 Å and 1 Ca at 2.24 Å"}, "shortest_distances_of_other_pairs_Å": {"Ca–Pt": 3.96}, "lowest_mixture_of_other_formulas": [{"formula": "PtF4", "space_group": "Fdd2", "share_of_atoms": 0.625, "formation_energy_eV_per_atom": -1.44, "structure_is_from": "the Materials Project"}, {"formula": "CaF2", "space_group": "Fm-3m", "share_of_atoms": 0.375, "formation_energy_eV_per_atom": -4.245, "structure_is_from": "the Materials Project"}], "energy_above_that_mixture_meV_per_atom": -86}, "measured": ["Measured on CaPtF6 (LiSbF6 type, R-3): density 4.86 g/cm³ (powder).", "Measured on CaPtF6 (R-3): volume 14.64 Å³/atom (diffraction)."], "notes_on_the_results": {"notes": ["DFT reaches this structure both by itself and after a learned potential has taken the relaxation's first steps. No distortion of lower symmetry was looked for, except any that an order of spins or orbitals brings, so the crystal may be unstable against one.", "The crystal's relaxation moved far from the starting structure.", "Through its 6 F, Ca shares corners with 6 Pt. Through its 6 F, Pt shares corners with 6 Ca.", "The crystal lies 10 meV per atom above another structure of this formula, a measured one (COD 1536602) in space group R-3. That structure has a formation energy of −2.588 eV per atom and 14.7 Å³ per atom, and is listed with 8 atoms in its primitive cell. On its own mesh of k-points, that structure's gap is 3.2 eV in r²SCAN.", "No moments survive from a start with parallel spins.", "The band gap is indirect, from the zone-boundary point k = (1, 0, 0) to the zone-boundary point k = (0.5, 0.5, −0.5). The least direct gap lies at the zone-boundary point k = (0.5, 0.5, −0.5). Here k is in the reciprocal axes of the conventional cell."]}, "run_times": {"relaxation_and_ground_state": ["The learned potential PET-MAD, first guess at the structure, which DFT may not use (8 atoms): 14 s on 4 vCPUs (AMD EPYC).", "Our DFT code, r²SCAN single point, 4 runs (8 atoms): from 5 s (48 k-points) to 12 s (300 k-points) on 4 vCPUs (AMD EPYC), summing to 30 s.", "Our DFT code, r²SCAN relaxation, 3 runs (8 atoms): from 6 s (48 k-points, 2 steps) to 15 s (48 k-points, 9 steps) on 4 vCPUs (AMD EPYC), summing to 33 s.", "Our DFT code, r²SCAN single point with band energies, 2 runs (8 atoms, 4×4×4 k-mesh): 7 s (bands at 17 k-points) and 13 s (bands at 134 k-points) on 4 vCPUs (AMD EPYC).", "Our DFT code, r²SCAN+SOC single point with band energies (8 atoms, 48 k-points, bands at 9 k-points): 12 s on 4 vCPUs (AMD EPYC).", "Our DFT code, r²SCAN+SOC single point with band energies (8 atoms, 48 k-points, with a search for the band edges over many further k-points): 11 s on 16 vCPUs (AMD EPYC).", "Together these used 10 vCPU-minutes."]}}